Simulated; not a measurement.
{"formula": "MgFeRh4Zn2", "space_group": "P4/mmm", "property": "orbital make-up of the electronic states", "method": {"name": "r²SCAN, with Löwdin's projections of the states", "program": "our DFT code", "known_error": "In our tests on 61 crystals, our DFT code and VASP agreed within 0.05 eV on a centre and 1 point on a share nine times in ten, but another choice of orbitals often changes a share by 10 to 60% of itself, and typically moves a centre by 0.1 eV, or by 0.3 for an early metal's d and 0.7 for a metal's p."}, "notes": ["Our DFT code projects the states on free atoms' orbitals, made orthogonal by Löwdin's method, and our own script averages over energy, so counts and shares are approximate.", "A shell's centre is the mean energy of the middle 80% of its filled states, over all its element's atoms, and its marks are the means around their 10% and 90% points. Its count includes its share of the bonds, so a formally empty shell has one too.", "In our tests against measurement (in arXiv:1505.05245 and arXiv:2007.11150), r²SCAN put the d states of Zn and Cd 1.6 to 3.2 eV too high.", "Energies are from the Fermi level, and states are counted down to −12 eV, or −17 for Zn 3d. A shell may have gaps between its marks, so its centre is a mean and needn't be a level. Weight in a distant band can pull a mark far out, and the centre too.", "Densities of states are of both spins, and are converged to about 5%, except beside narrow peaks and in dips. Those at the Fermi level are averaged over about 0.1 eV, so beside a steep edge they take in its tail.", "The rest of the states lies in shells that aren't named, such as most elements' outer s, or in no orbital, as between the atoms. Most metals' empty p shells aren't projected on, so their neighbours' counts and shares take in part of that weight.", "The remaining notes are on the crystal's structure and ground state.", "r²SCAN puts the magnetic metals Cr, Fe and Co too low in energy beside many of their compounds, so one that has been made can seem unstable, most of all where that element is among its competing phases.", "r²SCAN can give a metal moments that are too large, or that the real one lacks, and can choose the wrong order."], "caution": "The crystal's structure or ground state is in some doubt; see the notes after the results.", "structure": {"cell": {"a": 4.252, "c": 6.005}, "sites": [["Mg", "1a", 0, 0, 0], ["Fe", "1d", 0.5, 0.5, 0.5], ["Rh", "4i", 0, 0.5, 0.2581], ["Zn", "1b", 0, 0, 0.5], ["Zn", "1c", 0.5, 0.5, 0]], "relaxed_in": "r²SCAN", "starting_structure": "a calculated one from the Open Quantum Materials Database"}, "values": {"filled_shells": {"Fe 3d": {"electrons_per_atom": 6.4, "centre_eV": -3.72, "lower_mark_eV": -5.2, "upper_mark_eV": -1.4}, "Rh 4d": {"electrons_per_atom": 8.7, "centre_eV": -2.21, "lower_mark_eV": -4.6, "upper_mark_eV": -0.7}, "Zn 3d": {"electrons_per_atom": 10.0, "centre_eV": -6.78, "lower_mark_eV": -6.9, "upper_mark_eV": -6.0}}, "states_at_the_fermi_level_per_eV_per_atom": 0.42, "mean_states_per_eV_per_atom_in_ranges_from_the_fermi_level": {"−1.5 to 0 eV": 1.16, "−0.3 to 0 eV": 0.47, "0 to 0.3 eV": 0.42, "0 to 1.5 eV": 0.43}, "shares_at_the_fermi_level_percent": {"Rh 4d": 62, "Fe 3d": 9, "Zn 3d": 1, "the rest": 28}, "states_at_the_fermi_level_per_eV_per_atom_of_its_element": {"Fe 3d": 0.31, "Rh 4d": 0.52, "Zn 3d": 0.015}}, "ground_state": {"method": "r²SCAN", "program": "our DFT code", "energy_above_hull_meV_per_atom": 6, "magnetic_order": "antiferromagnetic"}, "notes_on_the_results": {"notes": ["Within 1.5 eV of the Fermi level the density of states, per eV and atom and averaged over about 0.1 eV, is highest (1.56) at −1.35 eV. Within 1.5 eV of the Fermi level it is lowest (0.34) at +0.85 eV.", "The remaining notes are on the crystal's structure and ground state.", "In its magnetic order, a distortion shifts atoms by up to 0.02 Å, which is averaged out in the structure that is given."]}, "run_times": {"this_property": ["Our DFT code, r²SCAN single point with density of states (32 atoms, 144 k-points, 784-point k-mesh for the density of states, spin-polarised): 4.6 min on 16 vCPUs (AMD EPYC)."]}}